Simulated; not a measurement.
{"formula": "TiTaCo2Ir2Zn2", "space_group": "P-4m2", "property": "Mössbauer parameters", "of": {"nucleus": "193Ir"}, "method": {"name": "r²SCAN", "program": "dft", "known_error": "These runs use the DFT code's usual PAW data, as the ground state did."}, "notes": ["The hyperfine field rests on the calculated magnetic order, leaves out its orbital and dipolar parts, which can be as large, and isn't given as a value. It has hardly been tested at this nucleus, and may be several times off.", "Spin–orbit coupling is left out, which can move the gradients at and beside Ta and Ir. In our tests it moved some heavy elements' by next to nothing, and Bi's in Bi₂Se₃ by over half.", "The gradients are those of the magnetic state, whose order, uneven filling of the orbitals or slight distortion can give a site a gradient or an asymmetry that the structure's symmetry forbids.", "Where the asymmetry is near 1, the signs and Vzz's axis say little.", "The remaining notes are on the crystal's structure and ground state.", "r²SCAN puts the magnetic metals Cr, Fe and Co too low in energy beside many of their compounds, so one that has been made can seem unstable, most of all where that element is among its competing phases.", "r²SCAN can give a metal moments that are too large, or that the real one lacks, and can choose the wrong order."], "structure": {"cell": {"a": 4.266, "c": 6.027}, "sites": [["Ti", "1a", 0, 0, 0], ["Ta", "1c", 0.5, 0.5, 0.5], ["Co", "2g", 0, 0.5, 0.2464], ["Ir", "2g", 0, 0.5, 0.752], ["Zn", "1b", 0.5, 0.5, 0], ["Zn", "1d", 0, 0, 0.5]], "relaxed_in": "r²SCAN", "starting_structure": "a calculated one from the Open Quantum Materials Database"}, "values": {"sites": {"Ir": {"isomer_shift_mm_per_s": 1.09, "quadrupole_splitting_mm_per_s": 0.19, "Vzz_1e21_V_per_m2": 1.08, "asymmetry": 0.83, "Vzz_axis": "at right angles to c", "contact_hyperfine_field_T": null}}}, "ground_state": {"method": "r²SCAN", "program": "dft", "energy_above_hull_meV_per_atom": 2, "magnetic_order": "antiferromagnetic"}, "notes_on_the_results": {"notes": ["The parameters are for atoms at rest. Velocities are for the γ ray of 73 keV. The splitting has the sign of eQVzz, for the ground level's tabulated quadrupole moment Q of +751 mb (Stone, IAEA, INDC(NDS)-0833, 2021).", "At Ir, a coarser mesh of k-points changes the quadrupole splitting by 0.01 mm/s.", "At Ir the calculation gives a contact hyperfine field of size 15.5 T.", "By Löwdin's projections in the DFT code, Ir's d orbitals hold 8.16 electrons, and dxy + dx²−y² − (dxz + dyz)/2 − dz² is −0.05, with z along the axis of Vzz. These counts move charge from anions to cations, so they compare only between sites with like neighbours, and to about 0.03 electron. A positive imbalance makes Vzz more positive, but uneven p orbitals, which aren't counted, often outweigh it.", "The isomer shift is against Ir metal, from the density at the nucleus by a straight line that is fitted to the measured shifts of 7 sites. So few sites make the known error itself unsure, and five of them are complex ions, which we calculated in salts of our own choice."]}, "run_times": {"this_property": ["r²SCAN single point with electric field gradients (16 atoms, 896 k-points, spin-polarised): 6.6 min on 16 vCPUs (Intel Xeon).", "r²SCAN single point with electric field gradients on a coarser k-mesh as a check (16 atoms, 392 k-points, spin-polarised): 2.9 min on 16 vCPUs (Intel Xeon).", "r²SCAN single point (16 atoms, 392 k-points, spin-polarised): 2.2 min on 16 vCPUs (AMD EPYC).", "Together these used 3.1 vCPU-hours."]}}